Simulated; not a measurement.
{"formula": "Fe2Pt2Cu", "space_group": "C2/m", "property": "plasma frequency and Fermi velocity", "method": {"name": "r²SCAN", "program": "The DFT code and BoltzTraP2 26.3.1", "known_error": "In our tests on 28 metals, its plasma frequencies missed the measured ones by 13% in the median and were mostly too high, most of all in the magnets Fe and FeSn, at 1.7 and 2.6 times the measured."}, "notes": ["BoltzTraP2 interpolated the bands from 6298 irreducible k-points. The sums over the Fermi surface are at 300 K, without spin–orbit coupling. The plasma frequency is Drude's, unscreened. All electrons are taken to have one mean free path λ, which isn't calculated. Correlations that make electrons heavier are left out.", "These are the figures of the magnetic order that is given, and can change much with that order.", "The remaining notes are on the crystal's structure and ground state.", "r²SCAN puts the magnetic metals Cr, Fe and Co too low in energy beside many of their compounds, so one that has been made can seem unstable, most of all where that element is among its competing phases.", "r²SCAN can give a metal moments that are too large, or that the real one lacks, and can choose the wrong order."], "structure": {"cell": {"a": 8.238, "b": 3.842, "c": 6.017, "beta": 134.49}, "sites": [["Fe", "4i", 0.1993, 0, 0.6168], ["Pt", "4i", 0.4155, 0, 0.2078], ["Cu", "2a", 0, 0, 0]], "relaxed_in": "r²SCAN", "starting_structure": "a calculated one from the Alexandria database"}, "values": {"plasma_frequency_eV": 5.66, "rms_fermi_velocity_1e5_m_per_s": 6.01, "resistivity_times_mean_free_path_1e-16_ohm_m2": 11.0, "lowest_plasma_frequency_eV": 5.5, "highest_plasma_frequency_eV": 5.8, "resistivity_times_mean_free_path_along_best_axis_1e-16_ohm_m2": 10.6, "resistivity_times_mean_free_path_along_worst_axis_1e-16_ohm_m2": 11.8, "spin_polarisation_of_current_percent": 55}, "ground_state": {"method": "r²SCAN", "program": "dft", "energy_above_hull_meV_per_atom": 54, "magnetic_order": "ferromagnetic"}, "notes_on_the_results": {"notes": ["The plasma frequency is 5.80 eV at 8° from the normal to the ab plane, 5.66 at 8° from a and 5.50 along b, with a root mean square of 5.66.", "The resistivity times λ is 10.6 × 10⁻¹⁶ Ω m² at 11° from a, 10.7 at 11° from the normal to the ab plane and 11.8 along b, with a harmonic mean of 11.0.", "The mean plasma frequency is 4.98 eV for the majority spin and 2.69 eV for the minority spin, which add in squares. In these sums the two spins have 0.14 and 0.32 states per eV and atom, with root-mean-square velocities of 9.60 and 3.42 × 10⁵ m/s. With one relaxation time, the current's spin polarisation is 55%, in favour of the majority spin."]}, "run_times": {"this_property": ["r²SCAN single point with band energies, 20 runs (5 atoms, 1,296 k-points, spin-polarised): from 9 s (bands at 323 k-points) to 33 s (bands at 573 k-points) on 16 vCPUs, summing to 6.9 min.", "BoltzTraP2, band interpolation and Boltzmann transport, 3 runs (5 atoms, 8 bands): from 16 s (323 irreducible k-points) to 45 s (2,295 irreducible k-points) on 4 vCPUs (AMD EPYC), summing to 83 s.", "BoltzTraP2, band interpolation and Boltzmann transport (5 atoms, 8 bands, 6,298 irreducible k-points): 1.7 min on 32 vCPUs (Intel Xeon).", "Together these used 2.8 vCPU-hours."]}}